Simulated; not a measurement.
{"fragment": "SiH3SiH2", "formula": "Si2H5", "covered_by": "hfac*, 3 in the cell, or 1.6 a nm²", "abbreviations": {"hfac": "hexafluoroacetylacetonate, C5HO2F6"}, "face": "Ir(211)", "about": "Part of a network of reactions for the thermal atomic layer deposition of Ir on itself. The slab was cut from the crystal at rev-vdW-DF2's lattice (a = 3.859 Å), and is 8.5 Å thick, with its lowest 50% of atoms held. It has (111) terraces three atoms wide, between (100) steps. In rev-vdW-DF2's tests of this slab with Cl, CO and an adatom, a finer k-mesh than the energies' moved an energy of adsorption by up to 0.008 eV (0.4%), a wider cell (where the site was the same) by 0.009 eV (0.5%), and more held layers by 0.02 eV (1.2%), where the percentages are of those energies' mean size.", "method": "Plane-wave PAW DFT in our DFT code. rev-vdW-DF2 made the structures and vibrations, from starts that learned potentials proposed, and r²SCAN+rVV10, optB88-vdW and RPBE are single points on those structures. optB88-vdW is close kin to rev-vdW-DF2, so their agreement shows little. RPBE has no dispersion, so it binds large fragments too weakly, to the slab and to each other. A star marks what is adsorbed. Energies are electronic, with no zero-point energy unless they say so. PET-MAD ran with D3 dispersion. The slab is Ir120, with its lowest 60 atoms held, in a cell of 1.82 nm² by 27.5 Å, with a dipole correction. Its k-mesh is 2×2 shifted for structures and 2×2 shifted for energies, which are extrapolated from a Gaussian smearing of 0.2 eV. Each energy had a search for lower electronic states. rev-vdW-DF2's also tested for a magnet, and the other methods have spin only where it found one. In a bond or a structure the slab's atoms are marked (s) and the layer's (l), and z is from the slab's highest atom under the layer alone. Atoms count as bonded within 1.22 times the sum of their covalent radii plus 0.1 Å, and hollows of different stacking aren't told apart. Wavenumbers are with the slab held still, so by the reduced mass the stretch of a bond to one of its atoms is too low, by up to about half where that atom is much the lighter. The layer is held still too, so the stretch of a heavy atom's bond to one of its light atoms can be several times too low. The layer's copies are spectators, and whatever the equation names is added to them. Every structure has that same count, which stay whole on the slab but are arranged anew, and its energy is taken against the layer alone, as its own search arranged it, which needn't be the lowest way. What is added can squeeze the spectators into the rest of a small cell, which can cost more than on a wide face at this coverage. Only a metal atom that is added, bare or in a complex, may bond to spectators, and not if one of its ligands is their like. Any other bond to one counts as another species, and so as another step. Whether such a layer would form, or last at a process's temperature, isn't tested here.", "the_layer_alone_in_rev-vdW-DF2": {"copies_by_their_bonds": {"C to 1 Ir (×2); O to 1 Ir (×2)": 2, "C to 1 Ir (×2); O to 1 Ir": 1}}, "known_errors": ["Against 9 binding energies of H, O and small molecules on Ru, Rh and Ir, derived from measurements, the mean absolute error was 0.33 eV (29% of the mean size) in rev-vdW-DF2, 0.49 (43%) in r²SCAN+rVV10, 0.33 (29%) in optB88-vdW and 0.29 (25%) in RPBE. In rev-vdW-DF2, all of them were too strong. RPBE's error is mostly that of NH₃ and two alkanes, which it binds too weakly or not at all. In rev-vdW-DF2, 7 differences between them of over 0.2 eV (0.61 on average) were 25% off, and 100% had the right sign. So rev-vdW-DF2 missed our pass mark (0.2 eV and 25%, with differences under 50% off and 85% right in sign). Trends between faces are barely tested. No measured case had a halogen, a precursor or a large ligand, or was on Mo or a compound.", "That check is of clean faces. Among spectators only two values were checked, water's binding among O on Ru and CO's barrier to burning among O on Rh (with 0.44 of a layer, against the measured 0.5), and the mean absolute error was 0.18 eV (20% of the mean size) in rev-vdW-DF2, 0.33 (37%) in r²SCAN+rVV10, 0.18 (21%) in optB88-vdW and 0.27 (30%) in RPBE. These are too few for a pass.", "A lower arrangement may exist. A fragment that is no step's reactant has seldom had such a start.", "Of 161 random states and tops on covered faces, a search twice as long from another seed found one lower by over 0.1 eV for 29 (18%), by 1.12 eV at most, and only a higher one for 25. It found one for 1 of the 2 that had none.", "In 14 random cases with no spin in the narrower cells, VASP's r²SCAN+rVV10 gave the saddles' heights over their two ends within 0.008 eV of this program's on average (1.0% of their mean size), and 0.04 eV at worst."], "search": "The learned potential PET-MAD relaxed 56 starts, and then 32 changes to the lowest. Some were set aside, as it broke up (48 starts); a spectator broke up (4 starts); it bonded to a spectator (2 starts). Another learned potential relaxed the lowest again. DFT relaxed 4 of the proposed structures.", "reaction": "2 SiH4(g) → SiH3SiH2* + 1.5 H2(g)", "its_energy_eV": {"covered": {"rev-vdW-DF2": -2.22, "r²SCAN+rVV10": -2.51, "optB88-vdW": -2.13, "RPBE": -1.29, "range": "1.22 eV, 60% of their mean size (0.38 eV without RPBE)", "signs": "agree"}}, "in_rev-vdW-DF2": {"bonded": "Si to 2 Ir; H to 1 Ir", "bonds_to_the_slab_Å": {"Si1–Ir(s)": [2.35, 2.45], "H2–Ir(s)": [1.64]}, "own_bonds_Å": {"Si1–H3": 1.5, "Si1–Si4": 2.35, "Si4–H5": 1.5, "Si4–H6": 1.49, "Si4–H7": 1.49}, "bader_charge_e": 0.71, "bader_charges_e": {"Si1": 1.3, "H2": -0.13, "H3": -0.61, "Si4": 2.04, "H5": -0.64, "H6": -0.63, "H7": -0.62}, "work_function_eV": {"the_layer_alone": 5.92, "with_it": 5.75}, "wavenumbers_cm-1": "43 71 90 166 186 247 303 423 450 474 483 595 681 818 899 903 1974 2103 2125 2151 2164", "to_the_nearest_spectators_Å": ["H2–O(l) 2.66", "Si4–F(l) 3.59", "Si4–F(l) 3.86"], "structure_Å": "Si1 0.00 0.00 1.91; H2 0.89 -1.72 1.44; H3 1.21 0.31 2.74; Si4 -1.82 -0.76 3.20; H5 -2.99 -0.88 2.28; H6 -2.13 0.18 4.31; H7 -1.48 -2.11 3.75; Ir(s) -0.40 1.19 -0.07; Ir(s) 0.21 -1.48 -0.03; O(l) 1.40 -4.29 1.91; F(l) -4.06 2.04 3.06; F(l) -2.59 -4.35 1.99"}, "notes": ["On the clean face it relaxed to 2 SiH* + 3 H*.", "Some of the clean face's values are from a cell of another width."], "run_times": ["a search for a fragment's layers with the learned potential PET-MAD (218 atoms): 7,757 s on 16 vCPUs (AMD EPYC).", "anneals by molecular dynamics, and relaxations with a learned potential, and not DFT (162 atoms): 133 s on one shared H100.", "relaxations with a learned potential, and not DFT, 2 runs (162 to 169 atoms): 2 to 3 s each on one shared H100.", "rev-vdW-DF2 relaxation of a slab in our DFT code, 8 runs (162 to 169 atoms): 438 to 2,402 s each on 16 vCPUs (AMD EPYC, Intel Xeon).", "rev-vdW-DF2 single point on a slab in our DFT code, with a search for lower electronic states, 4 runs (162 to 169 atoms): 148 to 1,115 s each on 16 vCPUs (AMD EPYC, Intel Xeon).", "a search for a fragment's poses with the learned potential PET-MAD (127 atoms): 253 s on 16 vCPUs (AMD EPYC).", "a search for a fragment's poses among spectators with the learned potential PET-MAD (169 atoms): 1,251 s on 16 vCPUs (Intel Xeon).", "r²SCAN+rVV10 single point on a slab in our DFT code, with a search for lower electronic states, 2 runs (162 to 169 atoms): 319 to 1,036 s each on 16 vCPUs (AMD EPYC, Intel Xeon).", "optB88-vdW single point on a slab in our DFT code, with a search for lower electronic states, 2 runs (162 to 169 atoms): 113 to 362 s each on 16 vCPUs (AMD EPYC, Intel Xeon).", "RPBE single point on a slab in our DFT code, with a search for lower electronic states, 2 runs (162 to 169 atoms): 87 to 130 s each on 16 vCPUs (AMD EPYC).", "rev-vdW-DF2 force constants of an adsorbate by finite differences in our DFT code, 2 runs (169 atoms): 962 to 1,490 s each on 16 vCPUs (Intel Xeon)."]}